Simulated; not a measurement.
{"formula": "Ga5P3Te2S", "space_group": "Pmm2", "property": "elastic stiffness", "method": {"name": "r²SCAN, from the stresses under strains of about 1% with the atoms relaxed, at 0 K", "program": "dft", "known_error": "In our tests of r²SCAN on semiconductors and insulators without moments, the bulk modulus was typically 6% from the measured one (167 crystals), and the shear modulus 4%, mostly too high (57)."}, "notes": ["The constants are the independent ones, in Voigt's notation, with x along a and y in the plane of a and b.", "The first three moduli are a polycrystal's, as Hill's means of Reuss's and Voigt's bounds, and they give the sound speeds and the Debye temperature. The hydrostatic bulk modulus is a single crystal's, in the limit of zero pressure. The minimum conductivity is Cahill's estimate of what vibrations alone would carry in the same solid fully disordered, at high temperature, and isn't the crystal's.", "An elastically stable crystal can still have unstable vibrations.", "The values leave out spin–orbit coupling."], "caution": "The crystal's structure or ground state is in some doubt; see the notes after the results.", "values": {"bulk_modulus_GPa": 59.8, "shear_modulus_GPa": 36.4, "young_modulus_GPa": 90.7, "poisson_ratio": 0.25, "elastically_stable": true, "elastic_constants_GPa": {"C11": 124, "C12": 15.8, "C13": 37.6, "C22": 143, "C23": 39.2, "C33": 89.3, "C44": 40.2, "C55": 48.1, "C66": 19.5}, "density_g_per_cm3": 4.66, "hydrostatic_bulk_modulus_GPa": 59.4, "bulk_modulus_bounds_GPa": [59.4, 60.1], "shear_modulus_bounds_GPa": [33.6, 39.1], "universal_anisotropy_index": 0.84, "bulk_over_shear_modulus": 1.64, "young_moduli_along_x_y_z_GPa": [108, 125, 69.5], "linear_compressibilities_along_x_y_z_per_TPa": [5.38, 4.5, 6.96], "longitudinal_sound_speed_km_per_s": 4.82, "transverse_sound_speed_km_per_s": 2.79, "mean_sound_speed_km_per_s": 3.1, "debye_temperature_K": 322, "minimum_lattice_thermal_conductivity_W_per_m_K": 0.7}, "structure": {"cell": {"a": 3.966, "b": 11.694, "c": 5.599}, "sites": [["Ga", "1a", 0, 0, 0], ["Ga", "2g", 0, 0.3396, 0.0405], ["Ga", "2h", 0.5, 0.1565, 0.4978], ["P", "1c", 0.5, 0, 0.7597], ["P", "2g", 0, 0.1634, 0.2579], ["Te", "2h", 0.5, 0.3485, 0.7338], ["S", "1b", 0, 0.5, 0.2634]], "relaxed_in": "r²SCAN", "starting_structure": "a calculated one, made by putting other elements into a structure from the Materials Project or the Crystallography Open Database and relaxing it with the learned potential PET-OMat"}, "ground_state": {"method": "r²SCAN", "program": "dft", "energy_above_hull_meV_per_atom": 46, "magnetic_order": "none"}, "notes_on_the_results": {"notes": ["The remaining notes are on the crystal's structure and ground state.", "Without spin–orbit coupling, a narrow gap in r²SCAN of a compound of Sb, Te, Hg or Tl can be too wide as well as too narrow."]}, "run_times": {"this_property": ["r²SCAN relaxation in a fixed cell for the elastic constants, 6 runs (11 atoms, 72 k-points, 5 steps): 14 to 20 s each on 16 vCPUs (AMD EPYC), summing to 1.8 min.", "r²SCAN relaxation in a fixed cell for the elastic constants (11 atoms, 72 k-points, 4 steps): 34 s on 4 vCPUs (AMD EPYC).", "Together these used 30 vCPU-minutes."]}}